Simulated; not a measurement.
{"step": "CH3C(CH2)NCCH* → CH3C(CH)NCCH* + H*", "face": "CoSi(100)", "about": "Part of a network of reactions for the thermal atomic layer deposition of CoSi on itself. The slab was cut from the crystal at rev-vdW-DF2's lattice (a = 4.419 Å), and is 7.5 Å thick, with its lowest 50% of atoms held and Co and Si outermost. In rev-vdW-DF2 it had the lowest surface energy, by only 1 to 3%, of 29 endings of 6 low-index faces that aren't polar, each in its smallest cell, at chemical potentials midway between those of the film's equilibria with its two neighbouring solids. In rev-vdW-DF2's tests of this slab with Cl, CO and an adatom, a finer k-mesh than the energies' moved an energy of adsorption by up to 0.008 eV (0.5%), a wider cell (where the site was the same) by 0.005 eV (0.3%), and more held layers by 0.01 eV (0.7%), where the percentages are of those energies' mean size. The clean slab has no moment in rev-vdW-DF2, but r²SCAN+rVV10 has a magnetic state that is 20 meV an atom lower, which isn't used.", "method": "Plane-wave PAW DFT in our DFT code. rev-vdW-DF2 made the structures and vibrations, from starts that learned potentials proposed, and r²SCAN+rVV10, optB88-vdW and RPBE are single points on those structures. optB88-vdW is close kin to rev-vdW-DF2, so their agreement shows little, and RPBE has no dispersion, so it binds large fragments too weakly. A star marks what is adsorbed. Each fragment is alone in its cell on a clean face, where a film that grows is crowded and rough. Energies are electronic, with no zero-point energy unless they say so. The slab is Co48Si48, with its lowest 48 atoms held, in a cell of 1.17 nm² by 25 Å, with a dipole correction. Its k-mesh is 2×2 shifted for structures and 3×3 for energies, which are extrapolated from a Gaussian smearing of 0.2 eV. Each energy had a search for lower electronic states. rev-vdW-DF2's also tested for a magnet, and the other methods have spin only where it found one. Wavenumbers are with the slab held still, so by the reduced mass the stretch of a bond to one of its atoms is too low, by up to about half where that atom is much the lighter. Reactants and products are each at their lowest found, and apart, from runs that aren't among those timed here. Atoms count as bonded within 1.22 times the sum of their covalent radii plus 0.1 Å, and hollows of different stacking aren't told apart.", "search": "The learned potential PET-MAD began 18 scans and 40 guesses with the bonds half made, and refined the lowest, which it also tried at 24 other places. Another learned potential climbed from 32 copies of the lowest tops. DFT tried 2 of the lowest paths, and a lower one may exist. Moves between sites and conformers are taken to be faster than the step. One calculator jumped between all these structures, which is the likely cause of any warning on its trajectory's energy.", "known_errors": ["Against 15 barriers of small molecules on Ru, Rh, Ir and NiAl, derived from measurements (three are those of functionals that match molecular beams, one of them RPBE), the mean absolute error was 0.41 eV (46% of the mean size) in rev-vdW-DF2, 0.50 (55%) in r²SCAN+rVV10, 0.35 (39%) in optB88-vdW and 0.16 (18%) in RPBE. On average rev-vdW-DF2 put the 7 from the gas 0.56 eV (77%) too low, the 5 splittings on the surface 0.29 eV (31%) too low and the 3 recombinations 0.28 eV (22%) too high. In rev-vdW-DF2, 29 differences between them of over 0.2 eV (0.87 on average) were 58% off, and 86% had the right sign. So rev-vdW-DF2 missed our pass mark (0.2 eV and 25%, with differences under 50% off and 85% right in sign). RPBE met it. Trends between faces are barely tested. No measured case had a halogen, a precursor or a large ligand, or was on Mo or a silicide.", "A random 162 steps were searched again on PET-MAD alone, about three times as hard and from another seed. In rev-vdW-DF2 its top was over 0.1 eV lower (about 14% of a typical barrier) in 24, and that much higher in 11. Only 10 of the lower ones were converged saddles that lead to the products, and those were at most 0.5 eV lower.", "As a test of the program alone, VASP made r²SCAN+rVV10 single points on the same structures for 1099 steps of smaller fragments without spin. Its barriers differed from our DFT code's by a mean 0.004 eV (0.6% of their mean size), and by at most 0.03."], "outcome": "The top is a saddle that was converged on DFT's forces, with a negative curvature along its mode. DFT relaxations from its two sides gave the structures before and after it. Those could stop at 0.05 eV/Å, so either may be a shelf and no true minimum.", "top_above_the_reactants_eV": {"rev-vdW-DF2": 0.71, "r²SCAN+rVV10": 0.62, "optB88-vdW": 0.78, "RPBE": 0.63, "range": "0.16 eV, 23% of their mean size (0.16 eV without RPBE)"}, "reaction_energy_eV": {"rev-vdW-DF2": 0.15, "r²SCAN+rVV10": 0.12, "optB88-vdW": 0.19, "RPBE": 0.11, "range": "0.08 eV, 56% of their mean size (0.07 eV without RPBE)", "signs": "agree"}, "rates": {"about": "By transition-state theory, at kT/h over the highest in free energy of the top and the two sides, with no tunnelling, diffusion or count of equivalent paths. Where two fragments meet, a constant is per site, and is to be multiplied by both coverages. The adsorbate's atoms vibrate harmonically on a rigid slab, with imaginary modes and those under 50 cm⁻¹ raised to that, which understates the entropy of what is loosely bound.", "°C": [200, 300, 400], "forward": {"rev-vdW-DF2_zero_point_change_to_the_top_eV": -0.13, "rev-vdW-DF2_prefactor_over_the_top_at_300_°C_per_s": "1.1e+13", "log10_rate_constant_per_s": {"rev-vdW-DF2": [6.9, 8.0, 8.8], "r²SCAN+rVV10": [7.8, 8.8, 9.4], "optB88-vdW": [6.1, 7.4, 8.3], "RPBE": [7.7, 8.7, 9.4], "range": [1.7, 1.4, 1.1], "range_without_RPBE": [1.7, 1.4, 1.1]}}, "backward": {"rev-vdW-DF2_zero_point_change_to_the_top_eV": -0.01, "rev-vdW-DF2_prefactor_over_the_top_at_300_°C_per_s": "1.1e+13", "log10_rate_constant_per_s": {"rev-vdW-DF2": [7.2, 8.2, 9.0], "r²SCAN+rVV10": [7.7, 8.7, 9.3], "optB88-vdW": [6.8, 8.0, 8.7], "RPBE": [7.6, 8.6, 9.3], "range": [0.9, 0.7, 0.6], "range_without_RPBE": [0.9, 0.7, 0.6]}}}, "in_rev-vdW-DF2": {"apart": {"CH3C(CH2)NCCH*": "C to 1 Co and 1 Si; C to 1 Co (×2)", "CH3C(CH)NCCH*": "C to 1 Co and 1 Si (×2); C to 1 Co", "H*": "H to 1 Co and 1 Si"}, "along_the_path": {"before": {"eV_against_the_top_on_the_structures_mesh": -0.15, "parting_C6–H7_Å": 1.19, "bonded": "C to 1 Co and 1 Si (×2); C to 1 Co; H to 1 Co"}, "top": {"eV_against_the_top_on_the_structures_mesh": 0.0, "parting_C6–H7_Å": 1.55, "bonded": "C to 1 Co and 1 Si (×2); C to 1 Co; H to 1 Co"}, "after": {"eV_against_the_top_on_the_structures_mesh": -0.28, "parting_C6–H7_Å": 2.39, "bonded": "C to 1 Co and 1 Si (×2); C to 1 Co; H to 1 Co"}}, "at_the_top": {"bonds_to_the_slab_Å": {"C1–Si(s)": [1.87], "C1–Co(s)": [2.06], "C3–Co(s)": [1.87], "C6–Si(s)": [1.92], "C6–Co(s)": [2.13], "H7–Co(s)": [1.51]}, "own_bonds_Å": {"C1–C3": 1.41, "C3–N4": 1.27, "N4–C5": 1.29, "C5–C6": 1.47, "C5–C9": 1.5}, "bader_charge_e": -1.5, "bader_charges_e": {"C1": -0.75, "C3": 0.49, "N4": -1.34, "C5": 0.65, "C6": -0.72, "C9": 0.03}, "work_function_eV": {"clean": 4.79, "with_it": 4.16}, "d_band_centre_of_the_bonded_atoms_when_clean_eV": -1.05, "largest_move_of_a_slab_atom_Å": 0.14, "wavenumbers_cm-1": "752i 61 123 139 170 235 276 300 336 382 450 493 551 617 626 634 726 784 942 999 1008 1040 1066 1156 1237 1348 1405 1422 1472 1740 1914 2936 2953 2987 3003 3048", "structure_Å": "C1 0.00 0.00 1.57; H2 -0.75 -0.34 2.30; C3 0.55 1.29 1.66; N4 1.17 2.04 2.48; C5 2.11 2.92 2.63; C6 3.21 3.17 1.69; H7 3.00 4.69 1.46; H8 4.12 3.45 2.24; C9 2.06 3.76 3.88; H10 2.02 4.83 3.61; H11 1.19 3.51 4.49; H12 2.98 3.61 4.47; Si(s) 0.65 -0.95 0.09; Co(s) -0.38 1.32 0.04; Si(s) 3.74 2.19 0.12; Co(s) 2.71 4.38 0.01"}}, "run_times": ["a search for a fragment's poses with the learned potential PET-MAD (108 atoms): 772 s on 16 vCPUs (AMD EPYC).", "a search for a step's saddles with the learned potential PET-MAD (108 atoms): 953 s on 16 vCPUs (AMD EPYC).", "rev-vdW-DF2 search for a saddle and its ends in our DFT code, with the learned potential PET-MAD choosing the steps (108 atoms): 483 s on 16 vCPUs (AMD EPYC).", "rev-vdW-DF2 relaxation of a slab in our DFT code (96 atoms): 26 s on 16 vCPUs (AMD EPYC).", "rev-vdW-DF2 single point on a slab in our DFT code, with a search for lower electronic states, 3 runs (96 to 108 atoms): 18 to 669 s each on 16 vCPUs (AMD EPYC, Intel Xeon).", "r²SCAN+rVV10 single point on a slab in our DFT code, with a search for lower electronic states, 2 runs (96 to 108 atoms): 173 to 864 s each on 16 vCPUs (AMD EPYC, Intel Xeon).", "optB88-vdW single point on a slab in our DFT code, with a search for lower electronic states, 2 runs (96 to 108 atoms): 42 to 174 s each on 16 vCPUs (AMD EPYC, Intel Xeon).", "RPBE single point on a slab in our DFT code, with a search for lower electronic states, 2 runs (96 to 108 atoms): 36 to 47 s each on 16 vCPUs (AMD EPYC).", "searches for saddles and their ends with a learned potential, and not DFT (108 atoms): 30 s on one shared H100.", "rev-vdW-DF2 force constants of an adsorbate by finite differences in our DFT code, 2 runs (108 atoms): 1,074 to 1,107 s each on 16 vCPUs (Intel Xeon)."]}